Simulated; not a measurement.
{"material": "amorphous Al₀.₈Nb₀.₂O₁.₇ on Si", "family": "amorphous insulators on silicon, germanium and other cubic channels", "design": {"channel": "Si", "host": "Al", "guest": "Nb", "share": 0.2, "nitrogen": 0}, "what": "one periodic stack of amorphous Al₀.₈Nb₀.₂O₁.₇ and Si(001), with two interfaces", "formula": "Al40Nb10O101Si88", "method": "A stack is periodic, with two abrupt interfaces on Si(001), and has no native oxide, interlayer, hydrogen or fixed charge. The insulator has just enough extra anions to take the electrons of the faces' cut bonds. The insulator was melted and quenched between the faces by the learned potential PET-MAD, with every mass set to 25 u, under restraints that keep the channel whole, its back bonds free of anions, the anions apart and the film unpolarised. Then r²SCAN relaxed it for up to about eight steps at one k-point, with the channel's inner planes held, and lined up the two sides by the potentials at their atoms. The insulator's edges are medians over 6 cells of the glass alone, which PET-MAD quenched and r²SCAN relaxed. They are from PBE0 with 1/ε∞ of exact exchange, in one snapshot of PET-MAD's zero-point and 300 K vibrations. The channel's edges are HSE06's at r²SCAN's lattice, with the valence edge raised as spin–orbit coupling raises r²SCAN's. The code is our DFT code, but for the channel's lattice and spin–orbit shift and the glass's ε∞, which are VASP's.", "check_against_measurements": {"summary": "This method failed its check, against internal photoemission from one group on 12 channels and photoemission from seven groups on silicon. Between channels, a change in the insulator's conduction edge over the channel's valence edge was 0.68 eV off (root mean square), where 0.5 was allowed and predicting no change gives 0.70. A change of insulator was 0.69 eV off for electrons, against 0.64, and 0.87 for holes, against 0.92. Without silica, both were about twice as far off as predicting no change. Against internal photoemission, the conduction edges of insulators other than silica lay 0.5 eV too low on silicon, on average, and 0.5 eV too high on germanium. Barriers for holes were 0.7 eV too high on average, and Al₂O₃'s and HfO₂'s on silicon 0.9 to 2.3 eV too high. Nine of the alloy channels weren't compared, SiGe among them. The channel's gap, which the barrier for electrons subtracts, is unchecked, as are the density, the permittivity and the bonds.", "properties": {}}, "caveats": ["The potential feels no long-range field, and it sets where the ions near the interface end up, and so the interface's dipole. Melting eight pairs again in r²SCAN moved their mean barriers by up to 0.7 eV, and the standard errors leave that out.", "A stack has a gap if r²SCAN gives it over 0.3 eV at its one k-point. The others are averaged in, and the mean is unsound if they are the majority.", "By our own rule, a cell is partly crystallised if its cations' strongest Bragg peak is over half a perfect crystal's. Glassy ones have 0.15 to 0.4 of it, and some lie between.", "The hybrid's gaps of these glasses can miss those of real films by about 2 eV either way. Silica's is 9.9 eV against a measured 8.9 (Afanas'ev and Stesmans, 2000)."], "why_null": "On silicon, melts by this potential put the conduction edges of Al₂O₃, AlN and ZrO₂ 0.9 to 1.7 eV below those from internal photoemission, so such melts' barriers are left null where the cations are mostly Al or mostly Zr.", "against_photoemission": "This very pair wasn't compared. In the check's Al₂O₃ on Si, the insulator's conduction edge over the channel's valence edge is 1.37 eV below the median of 4 series of measurements (whose values span 0.6 eV), and the barrier for holes is 1.87 eV above the median of 6 series of measurements (whose values span 1.0 eV). This design may miss by another amount.", "this_stack": {"electron_barrier_ev": null, "hole_barrier_ev": null, "r2scan_gap_at_one_k_point_ev": 0.136}, "mean_of_all_stacks": {"electron_barrier_ev": null, "hole_barrier_ev": null, "percent_with_a_gap": 10.0}, "partly_crystallised": false, "strongest_bragg_peak_of_the_cations": 0.22, "mean_atom_of_the_channel_faces": {"bonds_to_insulator_anions": 2.0, "bonds_to_insulator_cations": 0.0, "bonds_along_the_face": 0.0, "share_with_under_four_bonds": 0.0}, "largest_force_left_ev_angstrom": 0.075, "quench_ps": 13.8, "structure_from_learned_potential": {"lattice_angstrom": [[10.88, 0.0, 0.0], [0.0, 10.88, 0.0], [0.0, 0.0, 32.773]], "sites_fractional": [["Si", 0.9793, 0.9777, 0.4151], ["Si", 0.2715, 0.2585, 0.4192], ["Si", 0.0142, 0.5231, 0.4184], ["Si", 0.2237, 0.7289, 0.4237], ["Si", 0.5285, 0.014, 0.4178], ["Si", 0.739, 0.2181, 0.42], ["Si", 0.4755, 0.4637, 0.4122], ["Si", 0.7828, 0.763, 0.4133], ["Si", 0.1237, 0.3709, 0.379], ["Si", 0.3787, 0.1189, 0.3764], ["Si", 0.1282, 0.8707, 0.3765], ["Si", 0.3696, 0.6237, 0.378], ["Si", 0.6321, 0.3651, 0.3757], ["Si", 0.8751, 0.1208, 0.3737], ["Si", 0.6288, 0.8695, 0.3753], ["Si", 0.8849, 0.6243, 0.3707], ["Si", 0.0004, 0.2509, 0.334], ["Si", 0.2508, 0.9981, 0.3341], ["Si", 0.0055, 0.7532, 0.3311], ["Si", 0.246, 0.4984, 0.3344], ["Si", 0.5009, 0.2465, 0.333], ["Si", 0.7484, 0.9976, 0.3321], ["Si", 0.4974, 0.7472, 0.3345], ["Si", 0.7499, 0.4982, 0.3332], ["Si", 0.125, 0.125, 0.2905], ["Si", 0.375, 0.375, 0.2905], ["Si", 0.125, 0.625, 0.2905], ["Si", 0.375, 0.875, 0.2905], ["Si", 0.625, 0.125, 0.2905], ["Si", 0.875, 0.375, 0.2905], ["Si", 0.625, 0.625, 0.2905], ["Si", 0.875, 0.875, 0.2905], ["Si", 0.0, 0.0, 0.249], ["Si", 0.25, 0.25, 0.249], ["Si", 0.0, 0.5, 0.249], ["Si", 0.25, 0.75, 0.249], ["Si", 0.5, 0.0, 0.249], ["Si", 0.75, 0.25, 0.249], ["Si", 0.5, 0.5, 0.249], ["Si", 0.75, 0.75, 0.249], ["Si", 0.125, 0.375, 0.2075], ["Si", 0.375, 0.125, 0.2075], ["Si", 0.125, 0.875, 0.2075], ["Si", 0.375, 0.625, 0.2075], ["Si", 0.625, 0.375, 0.2075], ["Si", 0.875, 0.125, 0.2075], ["Si", 0.625, 0.875, 0.2075], ["Si", 0.875, 0.625, 0.2075], ["Si", 0.0, 0.25, 0.166], ["Si", 0.25, 0.0, 0.166], ["Si", 0.0, 0.75, 0.166], ["Si", 0.25, 0.5, 0.166], ["Si", 0.5, 0.25, 0.166], ["Si", 0.75, 0.0, 0.166], ["Si", 0.5, 0.75, 0.166], ["Si", 0.75, 0.5, 0.166], ["Si", 0.125, 0.125, 0.1245], ["Si", 0.375, 0.375, 0.1245], ["Si", 0.125, 0.625, 0.1245], ["Si", 0.375, 0.875, 0.1245], ["Si", 0.625, 0.125, 0.1245], ["Si", 0.875, 0.375, 0.1245], ["Si", 0.625, 0.625, 0.1245], ["Si", 0.875, 0.875, 0.1245], ["Si", 0.9936, 0.0074, 0.0854], ["Si", 0.2526, 0.2542, 0.0817], ["Si", 0.9953, 0.5006, 0.0848], ["Si", 0.2534, 0.7517, 0.0844], ["Si", 0.5011, 0.9999, 0.081], ["Si", 0.75, 0.2514, 0.0821], ["Si", 0.4944, 0.5052, 0.0824], ["Si", 0.7404, 0.7573, 0.0851], ["Si", 0.1229, 0.3866, 0.0422], ["Si", 0.3821, 0.1303, 0.0395], ["Si", 0.1301, 0.8885, 0.049], ["Si", 0.369, 0.6309, 0.039], ["Si", 0.6335, 0.3909, 0.0434], ["Si", 0.8719, 0.1227, 0.0397], ["Si", 0.6223, 0.8707, 0.0378], ["Si", 0.8667, 0.6307, 0.048], ["Si", 0.0192, 0.2383, 0.0039], ["Si", 0.2223, 0.0273, 0.0037], ["Si", 0.0018, 0.7571, 0.0149], ["Si", 0.2006, 0.5507, 0.0008], ["Si", 0.5158, 0.2657, 0.003], ["Si", 0.7936, 0.9515, 0.0011], ["Si", 0.5067, 0.7325, 0.994], ["Si", 0.7316, 0.5424, 0.0008], ["Nb", 0.9115, 0.4127, 0.9214], ["Al", 0.1126, 0.121, 0.7142], ["O", 0.0252, 0.2161, 0.5172], ["O", 0.3274, 0.1226, 0.6691], ["O", 0.8184, 0.5033, 0.9624], ["O", 0.6017, 0.2349, 0.8165], ["O", 0.4222, 0.3811, 0.7188], ["Al", 0.31, 0.8545, 0.9283], ["O", 0.4042, 0.8857, 0.5394], ["O", 0.8266, 0.3442, 0.5463], ["O", 0.8823, 0.1922, 0.815], ["O", 0.4946, 0.6156, 0.7604], ["Al", 0.0392, 0.1324, 0.614], ["O", 0.1459, 0.3574, 0.8022], ["O", 0.9256, 0.6717, 0.5236], ["Al", 0.2302, 0.0449, 0.5733], ["Al", 0.4858, 0.8844, 0.859], ["O", 0.9577, 0.8716, 0.673], ["O", 0.2509, 0.9537, 0.9631], ["Al", 0.3992, 0.5322, 0.7235], ["Al", 0.859, 0.2247, 0.5118], ["Al", 0.5353, 0.8907, 0.5062], ["O", 0.2378, 0.505, 0.955], ["O", 0.5271, 0.2304, 0.6667], ["O", 0.381, 0.0387, 0.598], ["Al", 0.0816, 0.3107, 0.5594], ["Al", 0.4991, 0.9233, 0.5845], ["O", 0.791, 0.5754, 0.5953], ["O", 0.848, 0.8127, 0.757], ["O", 0.757, 0.9594, 0.696], ["O", 0.0092, 0.4156, 0.7301], ["Al", 0.6355, 0.263, 0.9193], ["Al", 0.6201, 0.9218, 0.6698], ["Al", 0.1225, 0.1123, 0.4886], ["O", 0.4349, 0.7788, 0.9533], ["O", 0.6264, 0.1226, 0.4292], ["O", 0.1969, 0.9981, 0.5226], ["O", 0.2276, 0.1988, 0.4618], ["Nb", 0.5773, 0.0744, 0.7809], ["O", 0.3472, 0.2156, 0.8427], ["Al", 0.5459, 0.6673, 0.6508], ["O", 0.0346, 0.7122, 0.6114], ["O", 0.8762, 0.8744, 0.4268], ["O", 0.2066, 0.9828, 0.7183], ["O", 0.0226, 0.3376, 0.8801], ["Al", 0.4657, 0.7816, 0.7295], ["Al", 0.2195, 0.8995, 0.7634], ["O", 0.9819, 0.9857, 0.8011], ["O", 0.5561, 0.4853, 0.5626], ["O", 0.0999, 0.9789, 0.6015], ["O", 0.1866, 0.624, 0.8253], ["O", 0.2433, 0.5309, 0.7451], ["O", 0.1375, 0.1262, 0.8564], ["Nb", 0.8468, 0.4689, 0.7262], ["Al", 0.0742, 0.8511, 0.6345], ["O", 0.3601, 0.9478, 0.8861], ["O", 0.5469, 0.5038, 0.6432], ["Al", 0.2943, 0.0571, 0.847], ["Nb", 0.8948, 0.6987, 0.5777], ["O", 0.2491, 0.967, 0.8078], ["O", 0.5403, 0.5138, 0.4538], ["O", 0.2373, 0.252, 0.9224], ["Al", 0.6256, 0.358, 0.6558], ["O", 0.0252, 0.0309, 0.4581], ["O", 0.6338, 0.8681, 0.8797], ["O", 0.4181, 0.356, 0.9795], ["O", 0.7027, 0.3314, 0.6097], ["O", 0.1927, 0.7609, 0.9054], ["O", 0.9773, 0.278, 0.601], ["O", 0.8249, 0.8514, 0.5866], ["O", 0.6195, 0.6329, 0.9845], ["O", 0.9531, 0.0878, 0.7297], ["O", 0.4897, 0.011, 0.8252], ["O", 0.2589, 0.7861, 0.4681], ["Al", 0.9843, 0.0885, 0.843], ["Al", 0.4828, 0.306, 0.8458], ["Al", 0.42, 0.1779, 0.6272], ["O", 0.229, 0.7361, 0.5581], ["Al", 0.3962, 0.228, 0.7073], ["O", 0.9008, 0.0188, 0.8822], ["O", 0.7459, 0.9813, 0.9547], ["O", 0.2802, 0.4372, 0.8741], ["O", 0.9943, 0.5641, 0.9009], ["Al", 0.8264, 0.7943, 0.6996], ["O", 0.4922, 0.9565, 0.4615], ["O", 0.4628, 0.907, 0.6904], ["O", 0.6149, 0.9844, 0.6209], ["O", 0.4507, 0.7329, 0.8431], ["O", 0.5175, 0.4612, 0.8326], ["O", 0.8031, 0.1194, 0.5519], ["O", 0.9715, 0.3059, 0.9618], ["Al", 0.7471, 0.9932, 0.5819], ["Nb", 0.5363, 0.5698, 0.5071], ["O", 0.3675, 0.5543, 0.5191], ["O", 0.1021, 0.7807, 0.7661], ["O", 0.7369, 0.9799, 0.8032], ["O", 0.6141, 0.2173, 0.9693], ["O", 0.4594, 0.1273, 0.7458], ["O", 0.8538, 0.0886, 0.6253], ["O", 0.7543, 0.6905, 0.4547], ["Al", 0.7109, 0.8308, 0.7847], ["O", 0.2104, 0.2443, 0.7284], ["Al", 0.2133, 0.664, 0.7744], ["O", 0.9335, 0.4928, 0.4585], ["O", 0.7167, 0.5311, 0.5157], ["O", 0.1203, 0.1332, 0.9934], ["Al", 0.263, 0.8441, 0.5167], ["O", 0.1319, 0.4569, 0.5523], ["O", 0.1735, 0.1902, 0.5829], ["O", 0.3228, 0.5695, 0.6025], ["O", 0.7799, 0.4258, 0.7782], ["O", 0.7419, 0.3861, 0.6923], ["O", 0.4982, 0.3274, 0.9], ["O", 0.1222, 0.6209, 0.433], ["O", 0.7668, 0.3453, 0.9025], ["O", 0.6651, 0.76, 0.6731], ["O", 0.2409, 0.8358, 0.6454], ["Al", 0.8991, 0.0344, 0.6775], ["Nb", 0.0936, 0.6731, 0.8705], ["Al", 0.2418, 0.5665, 0.552], ["Al", 0.3117, 0.7322, 0.6069], ["O", 0.0521, 0.1122, 0.6658], ["Al", 0.7515, 0.2773, 0.7967], ["Nb", 0.3333, 0.3791, 0.9286], ["O", 0.8491, 0.6299, 0.709], ["O", 0.375, 0.3642, 0.4295], ["O", 0.324, 0.7759, 0.7561], ["O", 0.6511, 0.1276, 0.8908], ["Al", 0.9725, 0.8282, 0.7924], ["Al", 0.1581, 0.3845, 0.7492], ["O", 0.4723, 0.7716, 0.6129], ["Al", 0.8229, 0.2379, 0.5915], ["Nb", 0.5431, 0.6183, 0.8153], ["O", 0.3993, 0.3118, 0.6021], ["O", 0.9782, 0.7646, 0.8421], ["Nb", 0.7402, 0.9899, 0.8982], ["O", 0.7253, 0.1628, 0.7577], ["O", 0.7999, 0.2426, 0.464], ["O", 0.6954, 0.694, 0.8134], ["Nb", 0.1748, 0.3086, 0.8548], ["O", 0.6213, 0.9484, 0.5475], ["O", 0.434, 0.661, 0.6912], ["O", 0.095, 0.6576, 0.9919], ["Al", 0.86, 0.0713, 0.7743], ["Al", 0.8374, 0.5914, 0.4856], ["O", 0.5741, 0.8677, 0.7595], ["Al", 0.4452, 0.4599, 0.6006], ["O", 0.5597, 0.7334, 0.5058], ["Al", 0.7208, 0.4534, 0.5657], ["Al", 0.3129, 0.9605, 0.6759], ["O", 0.905, 0.8514, 0.9909]]}, "structure_after_r2scan": {"lattice_angstrom": [[10.88, 0.0, 0.0], [0.0, 10.88, 0.0], [0.0, 0.0, 32.773]], "sites_fractional": [["Si", 0.9769, 0.9756, 0.4118], ["Si", 0.2697, 0.2571, 0.4165], ["Si", 0.0121, 0.5213, 0.4149], ["Si", 0.2218, 0.7255, 0.4195], ["Si", 0.5264, 0.0115, 0.4146], ["Si", 0.7366, 0.216, 0.4166], ["Si", 0.4722, 0.4624, 0.4087], ["Si", 0.781, 0.7613, 0.4105], ["Si", 0.1217, 0.3688, 0.3777], ["Si", 0.3771, 0.1174, 0.3749], ["Si", 0.1276, 0.8699, 0.3748], ["Si", 0.368, 0.6225, 0.3758], ["Si", 0.6316, 0.365, 0.3745], ["Si", 0.8744, 0.1202, 0.3718], ["Si", 0.6266, 0.8665, 0.3738], ["Si", 0.883, 0.6232, 0.3688], ["Si", 0.9996, 0.25, 0.3327], ["Si", 0.2499, 0.9975, 0.3329], ["Si", 0.0046, 0.7524, 0.3301], ["Si", 0.2441, 0.4965, 0.3333], ["Si", 0.5004, 0.2457, 0.3323], ["Si", 0.747, 0.996, 0.3313], ["Si", 0.4959, 0.7459, 0.3331], ["Si", 0.7487, 0.4972, 0.332], ["Si", 0.125, 0.125, 0.2905], ["Si", 0.375, 0.375, 0.2905], ["Si", 0.125, 0.625, 0.2905], ["Si", 0.375, 0.875, 0.2905], ["Si", 0.625, 0.125, 0.2905], ["Si", 0.875, 0.375, 0.2905], ["Si", 0.625, 0.625, 0.2905], ["Si", 0.875, 0.875, 0.2905], ["Si", 0.0, 0.0, 0.249], ["Si", 0.25, 0.25, 0.249], ["Si", 0.0, 0.5, 0.249], ["Si", 0.25, 0.75, 0.249], ["Si", 0.5, 0.0, 0.249], ["Si", 0.75, 0.25, 0.249], ["Si", 0.5, 0.5, 0.249], ["Si", 0.75, 0.75, 0.249], ["Si", 0.125, 0.375, 0.2075], ["Si", 0.375, 0.125, 0.2075], ["Si", 0.125, 0.875, 0.2075], ["Si", 0.375, 0.625, 0.2075], ["Si", 0.625, 0.375, 0.2075], ["Si", 0.875, 0.125, 0.2075], ["Si", 0.625, 0.875, 0.2075], ["Si", 0.875, 0.625, 0.2075], ["Si", 0.0, 0.25, 0.166], ["Si", 0.25, 0.0, 0.166], ["Si", 0.0, 0.75, 0.166], ["Si", 0.25, 0.5, 0.166], ["Si", 0.5, 0.25, 0.166], ["Si", 0.75, 0.0, 0.166], ["Si", 0.5, 0.75, 0.166], ["Si", 0.75, 0.5, 0.166], ["Si", 0.125, 0.125, 0.1245], ["Si", 0.375, 0.375, 0.1245], ["Si", 0.125, 0.625, 0.1245], ["Si", 0.375, 0.875, 0.1245], ["Si", 0.625, 0.125, 0.1245], ["Si", 0.875, 0.375, 0.1245], ["Si", 0.625, 0.625, 0.1245], ["Si", 0.875, 0.875, 0.1245], ["Si", 0.9956, 0.0062, 0.0847], ["Si", 0.2534, 0.2544, 0.0807], ["Si", 0.9967, 0.499, 0.0838], ["Si", 0.2524, 0.7531, 0.0834], ["Si", 0.5017, 0.9987, 0.0808], ["Si", 0.75, 0.2515, 0.0816], ["Si", 0.4934, 0.5061, 0.0818], ["Si", 0.742, 0.7548, 0.0846], ["Si", 0.1241, 0.3871, 0.0394], ["Si", 0.3823, 0.1269, 0.0383], ["Si", 0.13, 0.8885, 0.0466], ["Si", 0.3684, 0.633, 0.0372], ["Si", 0.6305, 0.3898, 0.0421], ["Si", 0.8742, 0.1232, 0.0388], ["Si", 0.6235, 0.8694, 0.0372], ["Si", 0.8681, 0.6293, 0.0465], ["Si", 0.0215, 0.2364, 0.0016], ["Si", 0.2232, 0.0271, 0.0009], ["Si", 0.0012, 0.757, 0.0125], ["Si", 0.2009, 0.554, 0.9978], ["Si", 0.5163, 0.2608, 0.0015], ["Si", 0.7954, 0.951, 0.0016], ["Si", 0.5086, 0.7332, 0.9922], ["Si", 0.7289, 0.5422, 0.0002], ["Nb", 0.9098, 0.4155, 0.9209], ["Al", 0.1033, 0.1103, 0.7106], ["O", 0.0217, 0.21, 0.5144], ["O", 0.3223, 0.1114, 0.6654], ["O", 0.8134, 0.4995, 0.9606], ["O", 0.5939, 0.2585, 0.8172], ["O", 0.3992, 0.3726, 0.7081], ["Al", 0.3143, 0.8558, 0.9258], ["O", 0.3995, 0.8779, 0.536], ["O", 0.8231, 0.3382, 0.5433], ["O", 0.8767, 0.1953, 0.8139], ["O", 0.4671, 0.5741, 0.7619], ["Al", 0.033, 0.1211, 0.6103], ["O", 0.1467, 0.3464, 0.799], ["O", 0.9216, 0.6635, 0.5211], ["Al", 0.2244, 0.0348, 0.5695], ["Al", 0.4881, 0.8828, 0.8556], ["O", 0.9495, 0.8626, 0.6689], ["O", 0.2555, 0.9584, 0.9593], ["Al", 0.3815, 0.5193, 0.7208], ["Al", 0.8557, 0.219, 0.5086], ["Al", 0.5311, 0.886, 0.503], ["O", 0.2423, 0.5133, 0.9506], ["O", 0.5214, 0.2203, 0.6619], ["O", 0.3747, 0.0299, 0.5942], ["Al", 0.0779, 0.3024, 0.5569], ["Al", 0.4938, 0.9149, 0.5813], ["O", 0.7818, 0.5694, 0.5915], ["O", 0.8474, 0.8086, 0.7535], ["O", 0.7491, 0.9502, 0.6926], ["O", 0.9972, 0.4004, 0.7261], ["Al", 0.6383, 0.2644, 0.9171], ["Al", 0.6128, 0.9106, 0.6667], ["Al", 0.12, 0.1085, 0.4852], ["O", 0.4391, 0.7795, 0.9504], ["O", 0.6243, 0.1202, 0.4253], ["O", 0.1941, 0.9925, 0.5185], ["O", 0.2251, 0.1964, 0.4589], ["Nb", 0.5714, 0.1098, 0.7835], ["O", 0.352, 0.2079, 0.8393], ["Al", 0.5401, 0.6562, 0.6473], ["O", 0.0289, 0.7025, 0.608], ["O", 0.8722, 0.8743, 0.4234], ["O", 0.199, 0.9719, 0.7149], ["O", 0.0294, 0.3483, 0.8768], ["Al", 0.4523, 0.766, 0.7244], ["Al", 0.216, 0.8912, 0.7607], ["O", 0.9654, 0.988, 0.7977], ["O", 0.5499, 0.4734, 0.558], ["O", 0.092, 0.9677, 0.5965], ["O", 0.1757, 0.6151, 0.8243], ["O", 0.2242, 0.5229, 0.7412], ["O", 0.1332, 0.1245, 0.8524], ["Nb", 0.8389, 0.4635, 0.7232], ["Al", 0.0671, 0.8422, 0.6308], ["O", 0.3612, 0.9484, 0.8817], ["O", 0.5411, 0.4947, 0.6378], ["Al", 0.2908, 0.0547, 0.8438], ["Nb", 0.888, 0.6916, 0.5747], ["O", 0.2461, 0.969, 0.8031], ["O", 0.5367, 0.5169, 0.45], ["O", 0.2315, 0.2612, 0.9174], ["Al", 0.6176, 0.3501, 0.652], ["O", 0.0217, 0.029, 0.455], ["O", 0.6347, 0.8733, 0.8776], ["O", 0.4099, 0.3424, 0.9772], ["O", 0.6974, 0.3237, 0.6063], ["O", 0.1965, 0.764, 0.9014], ["O", 0.9728, 0.2681, 0.5983], ["O", 0.8198, 0.8454, 0.5817], ["O", 0.6184, 0.6305, 0.9813], ["O", 0.9416, 0.0856, 0.7252], ["O", 0.4953, 0.999, 0.8181], ["O", 0.2586, 0.7827, 0.4639], ["Al", 0.9774, 0.0882, 0.8404], ["Al", 0.4622, 0.3348, 0.8475], ["Al", 0.413, 0.1695, 0.6231], ["O", 0.2231, 0.7296, 0.5538], ["Al", 0.3889, 0.2174, 0.7027], ["O", 0.8957, 0.0154, 0.8792], ["O", 0.743, 0.986, 0.9555], ["O", 0.3115, 0.4201, 0.8658], ["O", 0.989, 0.5685, 0.8995], ["Al", 0.82, 0.7866, 0.6967], ["O", 0.4902, 0.9532, 0.4584], ["O", 0.4554, 0.8965, 0.6883], ["O", 0.6085, 0.9744, 0.6179], ["O", 0.4494, 0.7362, 0.8377], ["O", 0.5369, 0.4791, 0.836], ["O", 0.7985, 0.1132, 0.5485], ["O", 0.9708, 0.3015, 0.9584], ["Al", 0.7409, 0.9875, 0.5788], ["Nb", 0.5321, 0.5655, 0.5038], ["O", 0.3625, 0.5495, 0.5149], ["O", 0.0973, 0.7758, 0.7653], ["O", 0.7153, 0.9865, 0.7876], ["O", 0.615, 0.2188, 0.9668], ["O", 0.4591, 0.1309, 0.7429], ["O", 0.8468, 0.0796, 0.6219], ["O", 0.7532, 0.6892, 0.4522], ["Al", 0.7071, 0.8257, 0.7796], ["O", 0.1986, 0.2333, 0.7243], ["Al", 0.2053, 0.6535, 0.7731], ["O", 0.9302, 0.4894, 0.4548], ["O", 0.7121, 0.5229, 0.5117], ["O", 0.1226, 0.1336, 0.9885], ["Al", 0.2591, 0.8382, 0.5126], ["O", 0.1286, 0.4477, 0.5489], ["O", 0.168, 0.1797, 0.58], ["O", 0.3171, 0.5623, 0.5978], ["O", 0.779, 0.4379, 0.7768], ["O", 0.7304, 0.3832, 0.6895], ["O", 0.5011, 0.3317, 0.9004], ["O", 0.1191, 0.6196, 0.4295], ["O", 0.7707, 0.3445, 0.8985], ["O", 0.6602, 0.7506, 0.6675], ["O", 0.2347, 0.8278, 0.6415], ["Al", 0.8909, 0.0245, 0.6737], ["Nb", 0.089, 0.6766, 0.8693], ["Al", 0.236, 0.5601, 0.5475], ["Al", 0.305, 0.7247, 0.6027], ["O", 0.0473, 0.096, 0.6618], ["Al", 0.7518, 0.294, 0.7989], ["Nb", 0.3355, 0.382, 0.9274], ["O", 0.8453, 0.6229, 0.7051], ["O", 0.3727, 0.3635, 0.4268], ["O", 0.3149, 0.7641, 0.7522], ["O", 0.6541, 0.1293, 0.8879], ["Al", 0.967, 0.8289, 0.7901], ["Al", 0.1471, 0.3731, 0.7458], ["O", 0.4652, 0.7627, 0.6097], ["Al", 0.818, 0.2315, 0.588], ["Nb", 0.5475, 0.6261, 0.8098], ["O", 0.3925, 0.3025, 0.5973], ["O", 0.9781, 0.7706, 0.8403], ["Nb", 0.7386, 0.9908, 0.8994], ["O", 0.7223, 0.1886, 0.7577], ["O", 0.7966, 0.2396, 0.4609], ["O", 0.7028, 0.6998, 0.8137], ["Nb", 0.1764, 0.3047, 0.8526], ["O", 0.6148, 0.9451, 0.5445], ["O", 0.4291, 0.6453, 0.6882], ["O", 0.0942, 0.6593, 0.9876], ["Al", 0.8487, 0.0808, 0.7701], ["Al", 0.8332, 0.5859, 0.4823], ["O", 0.5745, 0.7929, 0.755], ["Al", 0.4381, 0.4509, 0.596], ["O", 0.5584, 0.7287, 0.5035], ["Al", 0.7146, 0.4462, 0.5617], ["Al", 0.3056, 0.9508, 0.6728], ["O", 0.9039, 0.8506, 0.9878]]}, "definitions": "The barrier for holes is the channel's valence edge less the insulator's, and that for electrons is the insulator's conduction edge less the channel's. By our own rule, the glass's valence edge passes over one filled level for every 20 anions, which in oxides usually puts it 0.2 to 0.7 eV under the highest, and with nitrogen can put it further. Its conduction edge passes over up to as many empty levels that are spread over fewer than ten atoms.", "run_times": ["r²SCAN and HSE06 on the channel's crystal in our DFT code (8 atoms): 26 s on 16 vCPUs (Intel Xeon).", "melt, quench and vibrations of the glass with PET-MAD, 6 runs (119 atoms): 934 to 1,156 s each on 4 vCPUs (Intel Xeon).", "r²SCAN relaxation of the glass in our DFT code, 6 runs (119 atoms): 106 to 622 s each on 16 vCPUs (AMD EPYC, Intel Xeon).", "levels of the glass in our DFT code, once with HSE06 and twice with dielectric-dependent PBE0, 6 runs (119 atoms): 239 to 442 s each on 16 vCPUs (AMD EPYC, Intel Xeon).", "melt and quench of the insulator on the channel with PET-MAD, 10 runs (239 atoms): 558 to 2,643 s each on 16 vCPUs (AMD EPYC, Intel Xeon).", "r²SCAN relaxation of the stack in our DFT code, 10 runs (239 atoms): 148 to 268 s each on 16 vCPUs (Intel Xeon)."]}